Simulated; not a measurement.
{"formula": "Sc2InS", "space_group": "R-3m", "property": "Bader charges", "method": {"name": "r²SCAN, with Bader's analysis of the density", "program": "our DFT code", "known_error": "In our tests on over 100 crystals, our DFT code's and VASP's mean charges of an element differed by 0.01 e in the median, and by about 0.3 e at most, in perchlorates, where our DFT code's match a calculation with all the electrons."}, "notes": ["A Bader charge is not an oxidation state: in a salt it's usually smaller, and in an alloy it also counts how the atoms share the space.", "Our own script averages the atoms' charges, and gives any maximum of the density on a bond between two like atoms of a non-metal or metalloid to those atoms.", "Electrons between the atoms, as in an electride, count as an atom's unless the density has a maximum there."], "values": {"mean_charges_e": {"Sc": 1.5, "In": -1.31, "S": -1.69}, "mean_basin_volumes_Å3": {"Sc": 12.2, "In": 35.0, "S": 24.1}}, "structure": {"cell": {"a": 3.573, "c": 22.65}, "sites": [["Sc", "6c", 0, 0, 0.2326], ["In", "3a", 0, 0, 0], ["S", "3b", 0, 0, 0.5]], "relaxed_in": "r²SCAN", "starting_structure": "a calculated one from the Alexandria database"}, "ground_state": {"method": "r²SCAN", "program": "our DFT code", "energy_above_hull_meV_per_atom": 23, "magnetic_order": "none"}, "run_times": {"this_property": ["Our DFT code, r²SCAN single point with Bader charges (4 atoms, 2,700 k-points): 18 s on 4 vCPUs (AMD EPYC)."]}}